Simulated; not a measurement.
{"material": "LiBaGe2", "space_group": "Pnma (62)", "method": "Plane-wave PAW DFT in our DFT code, on a perfect, fully ordered crystal, which may really be disordered, or stable only at another pressure or temperature. The main method, r²SCAN, relaxed it at 0 K within its space group, and searched its primitive cell for a lower electronic or magnetic state. Its Fermi surface is in r²SCAN, PBEsol, LAK (the meta-GGA of Lebeda, Aschebrock and Kümmel), HSE06 and r²SCAN with spin–orbit coupling, all from that structure and any moments, with no further search. Spin–orbit coupling is left out unless it's named. The interpolated bands were cut into sheets at a row of energies, for a thermal mean at 295 K, and Chambers's formula was summed over the electrons' semiclassical orbits on them, without magnetic breakdown. Except in any section on phonons, the scattering isn't calculated. Every state is assumed to have either the same mean free path λ or the same relaxation time, whose size then cancels from the weak-field Hall coefficient. The Hall tensors for assumed scattering in r²SCAN, PBEsol, LAK, HSE06 and r²SCAN with spin–orbit coupling, at 295 and 0 K, and any bands' parts of them, come instead from further runs, in which our own code summed the weak-field limit of Chambers's formula over the sheets' triangles, with no orbits. Those sheets were cut at the usual accuracy.", "definitions": "The Hall tensor R is that of E = (R B) × J, and is negative for electrons. Its mean is a third of its trace. The Hall density is 1/|eR|, from that mean, and counts the carriers only for a single round pocket. ρλ is the resistivity times an equal path, and its mean is that of the mean conductivity. The Hall mobility is the size of the mean R over the mean resistivity, so in an anisotropic metal it mixes directions. It's left out where the anisotropy is extreme, or puts it above the mobility for every choice of axes. The ballistic conductance is per area of the named plane. x lies along a, y in the plane of a and b, and z at right angles to both.", "tests": "Our tests, as shares of a Hall tensor's largest component (or of 0.5e-10 m³/C, if that is more), for assumed scattering: in the main method, finer meshes and sheets moved about 4,000 metals' tensors at 0 K by a median 0.3%, about one in 100 by over 10%, and the worst by 56%. Our own sum over the triangles stands in for the orbits where the usual sheets failed, where ρλ differs over tenfold between directions, or where the tensors at 0 and 295 K lie very far apart. In PBEsol, VASP with BoltzTraP2 repeated 131 cells of up to 8 atoms within a median 2.5% for equal paths and 5% for equal times, though a tenth were over about 20% off, and the worst 73%. The finer settings moved the mean transverse magnetoresistance at 100 T nm by a median 0.3% of itself and up to 20%, where it's over 0.001%. HSE06's k-mesh is twice as coarse as the others', and neither it nor the phonons' meshes were tested.", "lab_check": "Our Hall coefficients missed their lab check, which was fixed beforehand for equal paths. In 15 nonmagnetic compounds at room temperature, two of them silicides and none an aluminide, the main method's differed from the measured ones by a median 59%, with one sign wrong, and 5 of 14 elements' signs were wrong too. For equal times the compounds' differed by 57%, with no sign wrong. With the phonons' own scattering they differed by 39%, with no sign wrong, in the 14 that gave a value. Most of the measurements are of films or were read off figures, and three doubtful ones were left out. Other studies of three of our worst misses, which we looked for only afterwards, differ from those used by up to tenfold and lie nearer to ours, so these figures may overstate our errors up to twofold.", "series": ["Crystals in Pnma with 4+4 Ge, 4 Li and 4 X in the primitive cell: Hall coefficients"], "doubts": ["Some of these results are doubtful; see the notes after them."], "with_the_phonons'_scattering": "Its phonons weren't calculated, so its stability is unchecked too.", "Hall_coefficient_at_295_K_for_assumed_scattering_1e-10_m3_C": {"r²SCAN": {"equal_mean_free_paths": {"field along a": -5.21, "field along b": -8.81, "field along c": -0.241, "mean": -4.75}, "equal_relaxation_times": {"field along a": 4.13, "field along b": 1.73, "field along c": 3.11, "mean": 2.99}}, "PBEsol": {"equal_mean_free_paths": {"field along a": -5.26, "field along b": -16.3, "field along c": -0.653, "mean": -7.42}, "equal_relaxation_times": {"field along a": 2.08, "field along b": -2.39, "field along c": 2.52, "mean": 0.738}}, "LAK": {"equal_mean_free_paths": {"field along a": -3.31, "field along b": -3.27, "field along c": -0.041, "mean": -2.21}, "equal_relaxation_times": {"field along a": 5.68, "field along b": 3.25, "field along c": 3.16, "mean": 4.03}}, "HSE06": {"equal_mean_free_paths": {"field along a": -4.74, "field along b": -7.79, "field along c": -0.211, "mean": -4.25}, "equal_relaxation_times": {"field along a": 4.11, "field along b": 1.5, "field along c": 3.11, "mean": 2.9}}, "r²SCAN with spin–orbit coupling": {"equal_mean_free_paths": {"field along a": -5.14, "field along b": -8.63, "field along c": -0.226, "mean": -4.66}, "equal_relaxation_times": {"field along a": 4.16, "field along b": 1.64, "field along c": 3.15, "mean": 2.98}}}, "its_mean_for_equal_paths": {"sign": "All 5 methods with a value have it negative, though they share that assumption.", "range_across_methods_1e-10_m3_C": 5.21, "as_percent_of_their_mean_size": 110.0, "equal_times_give_the_opposite_sign_in": ["r²SCAN", "PBEsol", "LAK", "HSE06", "r²SCAN with spin–orbit coupling"]}, "by_band_in_r²SCAN_for_equal_paths": {"about": "The bands near the Fermi level, upwards in energy, but for those with next to no part. Two that a screw axis sticks together on a face of the zone count as one.", "bands": [{"percent_of_the_conductivity": 49.0, "part_of_the_mean_Hall_coefficient_1e-10_m3_C": 4.11}, {"percent_of_the_conductivity": 51.0, "part_of_the_mean_Hall_coefficient_1e-10_m3_C": -8.86}]}, "magnetoresistance": {"about": "The rise of the resistivity in a field, in % and to no finer than 0.001, for equal paths. It depends only on the field times the path. A mean is over fields and currents along x, y and z. These values have no lab check.", "transverse_mean": {"r²SCAN": {"100 T nm": 0.69, "1000 T nm": 32.0}, "PBEsol": {"100 T nm": 0.88, "1000 T nm": 38.0}, "LAK": {"100 T nm": 0.59, "1000 T nm": 29.0}, "HSE06": {"100 T nm": 0.66, "1000 T nm": 32.0}, "r²SCAN with spin–orbit coupling": {"100 T nm": 3.0, "1000 T nm": 78.0}}, "longitudinal_mean": {"r²SCAN": {"100 T nm": 0.47, "1000 T nm": 17.0}, "PBEsol": {"100 T nm": 0.4, "1000 T nm": 14.0}, "LAK": {"100 T nm": 0.54, "1000 T nm": 20.0}, "HSE06": {"100 T nm": 0.48, "1000 T nm": 18.0}, "r²SCAN with spin–orbit coupling": {"100 T nm": 0.39, "1000 T nm": 4.9}}, "in_r²SCAN_at_100_T_nm": {"field along x": {"current along x": 0.093, "current along y": 0.032, "current along z": 1.0}, "field along y": {"current along x": 0.13, "current along y": 0.021, "current along z": 1.9}, "field along z": {"current along x": 0.77, "current along y": 0.35, "current along z": 1.3}}}, "Fermi_surface": {"r²SCAN": {"rho_lambda_1e-16_ohm_m2": {"along a": 24.0, "along b": 30.5, "along c": 352.0, "mean": 38.8}, "mean_speed_1e5_m_s": 6.58, "ballistic_conductance_1e15_S_m2": {"(001)": 0.06, "(100)": 0.272, "(010)": 0.231, "(110)": 0.228, "(101)": 0.232, "(011)": 0.216, "(111)": 0.217}}, "PBEsol": {"rho_lambda_1e-16_ohm_m2": {"along a": 23.8, "along b": 28.6, "along c": 223.0, "mean": 36.8}, "mean_speed_1e5_m_s": 5.88, "ballistic_conductance_1e15_S_m2": {"(001)": 0.0759, "(100)": 0.278, "(010)": 0.244, "(110)": 0.241, "(101)": 0.237, "(011)": 0.229, "(111)": 0.23}}, "LAK": {"rho_lambda_1e-16_ohm_m2": {"along a": 24.1, "along b": 30.6, "along c": 411.0, "mean": 39.1}, "mean_speed_1e5_m_s": 6.72, "ballistic_conductance_1e15_S_m2": {"(001)": 0.0556, "(100)": 0.271, "(010)": 0.231, "(110)": 0.226, "(101)": 0.231, "(011)": 0.216, "(111)": 0.215}}, "HSE06": {"rho_lambda_1e-16_ohm_m2": {"along a": 24.1, "along b": 30.3, "along c": 369.0, "mean": 38.9}, "mean_speed_1e5_m_s": 7.39, "ballistic_conductance_1e15_S_m2": {"(001)": 0.0588, "(100)": 0.272, "(010)": 0.232, "(110)": 0.227, "(101)": 0.231, "(011)": 0.217, "(111)": 0.217}}, "r²SCAN with spin–orbit coupling": {"rho_lambda_1e-16_ohm_m2": {"along a": 24.1, "along b": 30.5, "along c": 356.0, "mean": 38.9}, "mean_speed_1e5_m_s": 6.57, "ballistic_conductance_1e15_S_m2": {"(001)": 0.0595, "(100)": 0.271, "(010)": 0.231, "(110)": 0.227, "(101)": 0.231, "(011)": 0.216, "(111)": 0.217}}}, "at_0_K": {"Hall_coefficient_1e-10_m3_C": {"r²SCAN": {"equal_mean_free_paths": {"field along a": -0.709, "field along b": -0.924, "field along c": 0.05, "mean": -0.528}, "equal_relaxation_times": {"field along a": 4.64, "field along b": 2.17, "field along c": 3.13, "mean": 3.31}}}, "largest_change_of_a_component_with_finer_meshes_and_sheets_in_r²SCAN": {"equal_mean_free_paths": {"1e-10_m3_C": 0.026, "percent_of_the_largest_component": 2.8}, "equal_relaxation_times": {"1e-10_m3_C": 0.048, "percent_of_the_largest_component": 1.0}}}, "copper_calculated_likewise": {"Hall_coefficient_at_295_K_1e-10_m3_C": {"with_the_phonons'_scattering": {"r²SCAN": -0.399, "PBEsol": -0.389, "RPBE": -0.477}, "equal_mean_free_paths": {"r²SCAN": -0.357, "PBEsol": -0.358, "LAK": -0.35, "HSE06": -0.375}, "equal_relaxation_times": {"r²SCAN": -0.452, "PBEsol": -0.453, "LAK": -0.444, "HSE06": -0.472}}, "transverse_magnetoresistance_at_100_T_nm_percent": {"r²SCAN": 0.027, "PBEsol": 0.027, "LAK": 0.027, "HSE06": 0.028}}, "structure_in_r²SCAN": {"conventional_cell": {"lengths_A": [7.4265, 4.6471, 11.9099], "angles_deg": [90.0, 90.0, 90.0]}, "primitive_vectors_A": [[7.4265, 0.0, 0.0], [0.0, 4.6471, 0.0], [0.0, 0.0, 11.9099]], "fractional_sites": [["Li", 0.115, 0.25, 0.0635], ["Li", 0.385, 0.75, 0.5635], ["Li", 0.885, 0.75, 0.9365], ["Li", 0.615, 0.25, 0.4365], ["Ba", 0.1339, 0.25, 0.36], ["Ba", 0.3661, 0.75, 0.86], ["Ba", 0.8661, 0.75, 0.64], ["Ba", 0.6339, 0.25, 0.14], ["Ge", 0.035, 0.25, 0.8393], ["Ge", 0.465, 0.75, 0.3393], ["Ge", 0.965, 0.75, 0.1607], ["Ge", 0.535, 0.25, 0.6607], ["Ge", 0.2024, 0.25, 0.6537], ["Ge", 0.2976, 0.75, 0.1537], ["Ge", 0.7976, 0.75, 0.3463], ["Ge", 0.7024, 0.25, 0.8463]]}, "notes_on_the_results": {"doubts": ["The mean Hall coefficient's sign depends on the scattering: r²SCAN's for equal paths is the opposite of that for equal times, and so may be wrong.", "In r²SCAN its ρλ differs 15-fold between directions, so a polycrystal's Hall coefficient can lie far from this mean.", "In LAK the Hall tensor's terms change sharply with energy, which our row of energies may not resolve, so at 295 K it may be 10% off or more."]}, "run_times": ["r²SCAN relaxation of the crystal, with a search for lower electronic states, in our DFT code (16 atoms): 185 s on 32 vCPUs (AMD EPYC).", "r²SCAN Fermi sheets at 295 K, with their orbits in a magnetic field, in our DFT code (16 atoms): 159 s on 16 vCPUs (Intel Xeon).", "r²SCAN Fermi sheets at 0 K, with their orbits in a magnetic field, in our DFT code, 2 runs (16 atoms): 28 to 90 s each on 16 vCPUs (AMD EPYC, Intel Xeon).", "PBEsol Fermi sheets at 295 K, with their orbits in a magnetic field, in our DFT code (16 atoms): 60 s on 16 vCPUs (AMD EPYC).", "LAK Fermi sheets at 295 K, with their orbits in a magnetic field, in our DFT code (16 atoms): 132 s on 16 vCPUs (Intel Xeon).", "HSE06 Fermi sheets at 295 K, with their orbits in a magnetic field, in our DFT code (16 atoms): 152 s on 16 vCPUs (Intel Xeon).", "r²SCAN with spin–orbit coupling Fermi sheets at 295 K, with their orbits in a magnetic field, in our DFT code (16 atoms): 440 s on 16 vCPUs (Intel Xeon).", "r²SCAN Fermi sheets at 295 K, for the sum over their triangles, in our DFT code (16 atoms): 146 s on 16 vCPUs (Intel Xeon).", "PBEsol Fermi sheets at 295 K, for the sum over their triangles, in our DFT code (16 atoms): 232 s on 16 vCPUs (Intel Xeon).", "LAK Fermi sheets at 295 K, for the sum over their triangles, in our DFT code (16 atoms): 181 s on 16 vCPUs (Intel Xeon).", "HSE06 Fermi sheets at 295 K, for the sum over their triangles, in our DFT code (16 atoms): 223 s on 16 vCPUs (AMD EPYC).", "r²SCAN with spin–orbit coupling Fermi sheets at 295 K, for the sum over their triangles, in our DFT code (16 atoms): 647 s on 16 vCPUs (Intel Xeon).", "r²SCAN Fermi sheets at 0 K, for the sum over their triangles, in our DFT code (16 atoms): 111 s on 16 vCPUs (AMD EPYC)."]}